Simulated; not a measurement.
{"reaction": "[Au(C₂O₄)(H₂O)₂]⁺ ⇌ [Au(C₂O₄)(OH)(H₂O)] + H⁺", "what": "Loss of a proton from Au(III) with 1 × oxalate, at a net charge of +1", "ligand": {"name": "oxalate", "as_a_neutral_molecule": "C₂H₂O₄", "SMILES_without_its_movable_protons,_and_with_its_donors_numbered": "[O-:1]C(=[O:2])C([O-:3])=[O:4]"}, "about": "An equilibrium in water at 25 °C and infinite dilution, of the sort that decides what wet etches, cleans and polishes dissolve and keep in solution. A complex here has one central atom, and is given in its lowest form found, with whatever number of bound waters that has. Ions and ligands are crossed to fill series, so many of these species would really precipitate, polymerise or react further, or form too slowly to be seen, and none of that is considered.", "series": ["Loss of a proton from M(III) with 1 × oxalate, at a net charge of +1", "Loss of a proton from Au(III) with 1 × L, at a net charge of +1", "Loss of a proton from Au(III) with n × oxalate, at a net charge of +3 − 2n", "Loss of a proton from Au(III) with 1 × oxalate, at a net charge of q"], "method": {"solvent": "There are two models of the water, both inside a continuum. The fuller one gives each solute 12 explicit outer waters, beyond any that are bound to its centre. The other has no outer waters. The continuum has no hydrogen bonds, and hydrates small or highly charged ions too weakly, so without outer waters a reaction that neutralises charge is often too favourable by many powers of ten.", "structures": "The learned potential OrbMol-v2, with a cheap continuum and corrections from DFT, searched the number of bound waters, the donors, the protons' places, the shape and the conformation. The lowest forms were then relaxed in B3LYP-D4 by PySCF, in C-PCM water with SMD's radii, with def2-SVP on H to F, def2-TZVP on heavier atoms (less the main groups' f functions), and diffuse functions on N, chalcogens and halogens. They were ranked by their free energy in ωB97M-V, the main method, less 8 kJ/mol for each bound water, which is our estimate of its gain from outer waters. The lowest was given outer waters, as were any close second and any likely form with one or two more bound waters, which may last only among outer ones. The lowest of those was then taken, by that method and the potential's vibrations, or by DFT's own where those were in doubt. It's used in every method. The model with no outer waters uses the form from which that cluster was begun, which needn't be its own lowest. Except under its clusters, a species is described below as it is with no outer waters.", "outer_waters": "The learned potential searched about 250 arrangements of the outer waters on that form, and B3LYP-D4 relaxed the whole of the likeliest cluster in which the solute keeps its protons and ligands. Its vibrations are from one-sided differences of DFT's forces, less the potential's estimate of their anharmonic error. A solute X has the chemical potential of X(H₂O)₁₂, less that of (H₂O)₁₂ at a twelfth of the liquid's concentration. One minimum so stands for the liquid's many arrangements. Bound waters may come off as it relaxes, which leaves more than 12 outer ones, and those further ones are subtracted at water's own chemical potential. The solute's conformation isn't searched again among the waters, so it may keep an inner hydrogen bond that they would really open. A free ligand, or an ion with only water's ligands, usually has the mean of two or three independent searches. Any CCSD(T) value with outer waters is ωB97M-V's, plus what CCSD(T) changes in the reaction without them, in which each proton is for this counted as H₃O⁺ less H₂O. There is none if a species has another form among the waters.", "free_energies": "All methods share the terms for nuclear motion: a rigid rotor with B3LYP-D4's unscaled harmonic vibrations, from differences of its forces, with Grimme's free-rotor entropy for modes under about 100 cm⁻¹. Small imaginary wavenumbers, which waters' nearly free turns often give, count as real. The terms include the spin's multiplicity and the symmetry number, which for a complex and its clusters is that of its donors on the nearest ideal polyhedron, halved if it's chiral and its ligand isn't. A linear complex has the whole molecule's, if that is larger. Other forms, conformers and orbital degeneracy aren't counted. Solutes are at 1 mol/L, and water is the pure liquid.", "energies": "Final energies are single points by PySCF, in the def2-TZVPD basis with density fitting, in SMD's continuum of water at 25 °C, with SMD18's radii for Br and I and at least 2 Å for each metal. Elements past Kr have def2's scalar-relativistic core potentials, and there is no other relativity, no spin–orbit coupling and no counterpoise correction. The second continuum is C-PCM, with 1.2 times the van der Waals radii (1.32 Å for H, and at least 2.4 Å for metals) and no surface tensions. The values in a vacuum are on the same structures. There most ions with two or more negative charges don't bind their last electrons, which only the basis holds in. CCSD(T) is a composite estimate of its basis limit in a vacuum, with ωB97M-V's solvation energy added: Hartree–Fock in quadruple zeta, MP2's correlation extrapolated from triple and quadruple zeta (both by PySCF), and Psi4's DLPNO-CCSD(T) less its local MP2 in triple zeta, with its normal cut-offs, but for a tight one on pairs and looser ones on triples. The bases are jun-cc-pV(n+d)Z for H, B to F and Al to Cl, cc-pwCVnZ for the d block, and aug-cc-pwCVnZ less its highest diffuse shell for the heavier p block, with core potentials from Cu on. The d block's outer cores and the heavier p block's d shells are correlated, and other cores are frozen. On 14 small reactions of ours, the local approximation was 0.014 eV (0.6% of their mean size) from canonical CCSD(T) on average, and at most 0.04 eV (3%), and bound every complex a little too weakly.", "water": "With outer waters, a water molecule's chemical potential is the step from (H₂O)₁₂ to (H₂O)₁₃, by the means of about 16 searches of each. Without them, it's that of one molecule in the continuum, at 55.34 mol/L.", "protons": "With outer waters, the proton's chemical potential is calculated, as the step from (H₂O)₁₂ to H⁺(H₂O)₁₂. Without them it isn't calculated: its hydration free energy is −1112.5 kJ/mol, which Tissandier and colleagues derived from measurements (as given by Kelly, Cramer and Truhlar, J. Phys. Chem. B 111, 408).", "properties": "Charges, spins and Wiberg's bond orders are of ωB97M-V's orbitals in SMD, in intrinsic atomic orbitals that are built on the free atoms' Hartree–Fock orbitals. The frontier levels are that calculation's too, where the lowest empty one is often a diffuse state, and the dipole is about the centre of mass.", "tests": "Of 464 species that were searched again with twice the starts, 13 came out over 14 kJ/mol lower with outer waters, which is 2.5 powers of ten in a constant, and 13 as much higher. The largest fall was 25 kJ/mol. Of 925 searches of outer waters on ions that had several, 1 ended over 25 kJ/mol above their middle one, or the lower of two. Such a stray is left out, but wouldn't be noticed in a complex with a ligand, which nearly always has only one. In 189 reactions with no outer waters, ωB97M-V/def2-QZVPPD was 2.9 kJ/mol from the main method on average (4.2% of their free energies' mean size). In 189 reactions with no outer waters, ωB97M-V by Psi4 was 0.9 kJ/mol from the main method on average (1.3% of their free energies' mean size).", "runs": "The runs below include those on rival forms, whose warnings needn't apply to the forms that are used."}, "results": [{"model": "with 12 outer waters", "equation": "[Au(C₂O₄)(H₂O)₂]⁺ ⇌ [Au(C₂O₄)(OH)(H₂O)] + H⁺", "known_error": "Against 183 pKa values of complexes and oxoacids that were measured, or follow from measured constants, ωB97M-V's values with 12 outer waters were 1.6 powers of ten off on average (26% of their mean size), with a mean error of −0.3. The other methods' average misses were: PBE0-D3(BJ) 2.2, r²SCAN-D4 2.6, CCSD(T) 2.1 (on 81). Between like-charged cases that differ only in the ion or the ligand, the 1548 changes were off by 55% of their measured mean size, and 90% of the 1221 of a power of ten or more had the right sign. Within one oxidation state, the 563 changes were off by 80% of their measured mean size, and 85% of the 362 of a power of ten or more had the right sign. The check of ωB97M-V, whose marks were 2 powers of ten, 50% and 85%, was missed. For the 50 with this case's charges, the mean error was −0.1, with a standard deviation of 2.5. Too few have this ion or this ligand to give an error for those.", "scatter": "Independent searches of one solute's outer waters scatter by about 6 kJ/mol, which here is a standard deviation of about 1.4 in the value.", "pKa": {"ωB97M-V": -2.5, "PBE0-D3(BJ)": -1.7, "r²SCAN-D4": -2.5, "CCSD(T)": -1.1}, "agreement": "The 4 methods agree in sign, and span 1.4, or 56% of ωB97M-V's value. They share the structures and the model of the water, whose errors aren't in that spread."}, {"model": "with no outer waters", "equation": "[Au(C₂O₄)(H₂O)₂]⁺ ⇌ [Au(C₂O₄)(OH)(H₂O)] + H⁺", "known_error": "Against 184 pKa values of complexes and oxoacids that were measured, or follow from measured constants, ωB97M-V's values with no outer waters were 3.7 powers of ten off on average (61% of their mean size), with a mean error of −1.6. The other methods' average misses were: PBE0-D3(BJ) 3.7, r²SCAN-D4 3.6, LC-ωPBE-D3(BJ) 3.8, CCSD(T) 4.3 (on 98). Between like-charged cases that differ only in the ion or the ligand, the 1583 changes were off by 91% of their measured mean size, and 87% of the 1256 of a power of ten or more had the right sign. Within one oxidation state, the 564 changes were off by 118% of their measured mean size, and 85% of the 363 of a power of ten or more had the right sign. The check of ωB97M-V, whose marks were 2 powers of ten, 50% and 85%, was missed. For the 50 with this case's charges, the mean error was −2.6, with a standard deviation of 3.1. Too few have this ion or this ligand to give an error for those.", "pKa": {"ωB97M-V": -9.5, "PBE0-D3(BJ)": -7.2, "r²SCAN-D4": -8.0, "LC-ωPBE-D3(BJ)": -7.1, "CCSD(T)": -6.5}, "agreement": "The 5 methods agree in sign, and span 3.0, or 32% of ωB97M-V's value. They share the structures and the model of the water, whose errors aren't in that spread.", "in_another_continuum": {"ωB97M-V in C-PCM": -15.0}}], "free_energy's_parts_kJ_per_mol": {"ωB97M-V energy in a vacuum": 787.2, "ωB97M-V SMD solvation": 322.1, "the protons' cited hydration": -1112.5, "B3LYP-D4 nuclear motion, with spin and symmetry": -51.0, "total with no outer waters": -54.2, "ωB97M-V change to the model with outer waters": 39.8, "total with 12 outer waters": -14.4}, "species": [{"species": "[Au(C₂O₄)(H₂O)₂]⁺", "spin": "singlet", "spins_tried": ["singlet"], "coordination_number": 4, "shape": "square planar", "opposite_each_other": ["H₂O and carboxyl O of C₂O₄", "H₂O and carboxyl O of C₂O₄"], "bonds_to_the_centre": [{"donor": "carboxyl O of C₂O₄", "B3LYP-D4_lengths_Å": [1.976, 1.978], "ωB97M-V_bond_orders": [0.49, 0.49]}, {"donor": "H₂O", "B3LYP-D4_lengths_Å": [2.053, 2.056], "ωB97M-V_bond_orders": [0.32, 0.32]}], "ωB97M-V_charges_e": {"Au": 1.54, "C₂O₄": -1.07, "H₂O, on average": 0.26}, "most_positive_proton": {"on": "O", "ωB97M-V_charge_e": 0.471, "B3LYP-D4_bond_length_Å": 0.979}, "ωB97M-V_levels_eV": {"highest filled": -10.96, "lowest empty": -2.33}, "ωB97M-V_dipole_D": 22.59, "ωB97M-V_SMD_solvation_energy_kJ_per_mol": -466.2, "CCSD_T1_diagnostic": 0.022, "B3LYP-D4_zero_point_energy_kJ_per_mol": 206.1, "symmetry_number": 2, "searched": {"relaxations by the learned potential": 220, "constitutions ranked by DFT": 14, "forms that DFT began to relax": 9}, "other_forms": [{"form": "[Au(C₂HO₄)(OH)(H₂O)₂]⁺", "spin": "singlet", "shape": "square planar", "donors": {"carboxyl O of C₂HO₄": 1, "H₂O": 2, "OH": 1}, "the_ligands'_movable_protons_are_on": {"carboxyl O": 1}, "free_energy_above_it_with_no_outer_waters_kJ_per_mol": {"ωB97M-V": 14.1, "PBE0-D3(BJ)": 15.8, "r²SCAN-D4": 19.8, "LC-ωPBE-D3(BJ)": 17.0}}], "B3LYP-D4_harmonic_wavenumbers_cm⁻¹": "35i 66 88 91 158 189 192 218 296 343 395 458 469 477 603 605 702 727 803 821 886 890 910 1196 1332 1588 1596 1776 1808 3649 3653 3718 3721", "B3LYP-D4_atoms_Å": "Au 0.000 0.000 0.000; O 1.605 -0.686 -0.926; C 2.165 0.203 -1.727; O 3.153 -0.035 -2.376; C 1.451 1.578 -1.766; O 0.383 1.666 -0.995; O 1.843 2.493 -2.449; O -0.371 -1.783 0.948; O -1.647 0.840 0.900; H 0.420 -2.359 0.977; H -0.662 -1.663 1.875; H -1.546 0.904 1.871; H -2.461 0.318 0.743", "forms_compared_with_outer_waters": {"about": "Each is from its own search, and as DFT left it. Their free energies are by ωB97M-V and the learned potential's vibrations, and are unsure by about 10 kJ/mol. ", "forms": [{"form": "[Au(C₂O₄)(H₂O)₂]⁺", "spin": "singlet", "shape": "square planar", "donors": {"carboxyl O of C₂O₄": 2, "H₂O": 2}, "free_energy_kJ_per_mol": 0}, {"form": "[Au(C₂HO₄)(OH)(H₂O)₂]⁺", "spin": "singlet", "shape": "square planar", "donors": {"carboxyl O of C₂HO₄": 1, "H₂O": 2, "OH": 1}, "the_ligands'_movable_protons_are_on": {"carboxyl O": 1}, "free_energy_kJ_per_mol": 12}]}, "its_clusters_with_outer_waters": [{"hydrogen_bonds_given_to_the_outer_waters": 4, "hydrogen_bonds_taken_from_them": 2, "ωB97M-V_charge_on_them_e": 0.55, "B3LYP-D4_bonds_to_the_centre_Å": {"carboxyl O of C₂O₄": [1.986, 2.001], "H₂O": [2.006, 2.01]}, "ωB97M-V_chemical_potential_less_that_with_no_outer_waters_kJ_per_mol": -62.2}], "the_first_cluster's_B3LYP-D4_atoms_Å": "Au 0.000 0.000 0.000; O 1.811 -0.610 -0.543; C 2.369 0.147 -1.454; O 3.489 -0.055 -1.877; C 1.489 1.326 -1.955; O 0.312 1.416 -1.379; O 1.875 2.092 -2.811; O -0.214 -1.478 1.340; O -1.820 0.726 0.451; H 0.650 -2.078 1.406; H -0.519 -1.123 2.287; H -1.786 1.234 1.355; H -2.514 -0.031 0.556; O -1.747 1.910 2.696; H -2.677 1.964 3.033; H -1.377 2.827 2.669; O -4.333 1.673 3.488; H -4.689 2.109 4.277; H -4.944 1.911 2.737; O -5.936 2.232 1.401; H -5.641 3.013 0.909; H -5.898 1.486 0.748; O -2.003 -3.395 0.381; H -1.375 -2.762 0.796; H -2.313 -3.953 1.112; O 4.127 -2.448 0.169; H 4.857 -2.201 0.758; H 4.041 -1.698 -0.446; O 1.711 -3.088 1.407; H 1.336 -3.770 0.795; H 2.556 -2.795 0.988; O -3.589 -1.104 0.733; H -3.708 -1.152 1.718; H -3.191 -1.967 0.476; O -0.617 4.376 2.539; H -0.704 4.917 3.340; H -1.004 4.921 1.835; O -1.020 -0.606 3.548; H -1.098 0.362 3.383; H -1.963 -0.891 3.612; O -5.778 0.140 -0.350; H -6.555 -0.439 -0.318; H -5.032 -0.407 -0.006; O -3.749 -0.981 3.434; H -4.058 -0.047 3.559; H -4.343 -1.540 3.957; O 0.403 -4.763 -0.333; H -0.504 -4.417 -0.183; H 0.357 -5.701 -0.091"}, {"species": "[Au(C₂O₄)(OH)(H₂O)]", "spin": "singlet", "spins_tried": ["singlet"], "coordination_number": 4, "shape": "square planar", "opposite_each_other": ["H₂O and carboxyl O of C₂O₄", "OH and carboxyl O of C₂O₄"], "bonds_to_the_centre": [{"donor": "carboxyl O of C₂O₄", "B3LYP-D4_lengths_Å": [1.981, 2.027], "ωB97M-V_bond_orders": [0.46, 0.35]}, {"donor": "OH", "B3LYP-D4_lengths_Å": [1.966], "ωB97M-V_bond_orders": [0.54]}, {"donor": "H₂O", "B3LYP-D4_lengths_Å": [2.059], "ωB97M-V_bond_orders": [0.31]}], "ωB97M-V_charges_e": {"Au": 1.51, "C₂O₄": -1.25, "OH": -0.5, "H₂O": 0.25}, "most_positive_proton": {"on": "O", "ωB97M-V_charge_e": 0.467, "B3LYP-D4_bond_length_Å": 0.978}, "ωB97M-V_levels_eV": {"highest filled": -10.618, "lowest empty": -1.427}, "ωB97M-V_dipole_D": 14.48, "ωB97M-V_SMD_solvation_energy_kJ_per_mol": -144.2, "CCSD_T1_diagnostic": 0.0202, "B3LYP-D4_zero_point_energy_kJ_per_mol": 173.2, "symmetry_number": 1, "searched": {"relaxations by the learned potential": 220, "constitutions ranked by DFT": 12, "forms that DFT began to relax": 8}, "other_forms": [{"form": "[Au(C₂HO₄)(OH)₂(H₂O)]", "spin": "singlet", "shape": "square planar", "donors": {"carboxyl O of C₂HO₄": 1, "OH": 2, "H₂O": 1}, "the_ligands'_movable_protons_are_on": {"carboxyl O": 1}, "free_energy_above_it_with_no_outer_waters_kJ_per_mol": {"ωB97M-V": 20.2, "PBE0-D3(BJ)": 20.6, "r²SCAN-D4": 22.0, "LC-ωPBE-D3(BJ)": 24.3}}], "B3LYP-D4_harmonic_wavenumbers_cm⁻¹": "87 89 144 150 172 193 194 226 288 348 390 462 468 584 589 603 687 803 831 872 900 1047 1228 1356 1583 1744 1776 3664 3732 3752", "B3LYP-D4_atoms_Å": "Au 0.000 0.000 0.000; O 0.743 -0.666 1.765; C 2.038 -0.821 1.740; O 2.699 -1.207 2.685; C 2.715 -0.473 0.383; O 3.910 -0.569 0.217; O 1.897 -0.069 -0.569; O -0.690 0.651 -1.722; O -1.944 0.113 0.669; H 0.067 0.707 -2.331; H -2.588 0.060 -0.065; H -2.170 -0.609 1.288", "forms_compared_with_outer_waters": {"about": "Each is from its own search, and as DFT left it. Their free energies are by ωB97M-V and the learned potential's vibrations, and are unsure by about 10 kJ/mol. ", "forms": [{"form": "[Au(C₂O₄)(OH)(H₂O)]", "spin": "singlet", "shape": "square planar", "donors": {"carboxyl O of C₂O₄": 2, "OH": 1, "H₂O": 1}, "free_energy_kJ_per_mol": 0}, {"form": "[Au(C₂HO₄)(OH)₂(H₂O)]", "spin": "singlet", "shape": "square planar", "donors": {"carboxyl O of C₂HO₄": 1, "OH": 2, "H₂O": 1}, "the_ligands'_movable_protons_are_on": {"carboxyl O": 1}, "free_energy_kJ_per_mol": 35}]}, "its_clusters_with_outer_waters": [{"hydrogen_bonds_given_to_the_outer_waters": 3, "hydrogen_bonds_taken_from_them": 3, "ωB97M-V_charge_on_them_e": 0.2, "B3LYP-D4_bonds_to_the_centre_Å": {"carboxyl O of C₂O₄": [2.002, 2.029], "OH": [1.968], "H₂O": [2.015]}, "ωB97M-V_chemical_potential_less_that_with_no_outer_waters_kJ_per_mol": -29.4}], "the_first_cluster's_B3LYP-D4_atoms_Å": "Au 0.000 0.000 0.000; O 0.616 -0.446 1.882; C 1.811 -0.013 2.135; O 2.387 -0.173 3.201; C 2.501 0.755 0.974; O 3.659 1.121 1.056; O 1.751 0.968 -0.075; O -0.561 0.507 -1.817; O -1.739 -1.008 0.144; H 0.214 0.944 -2.258; H -1.757 -1.779 -0.531; H -1.830 -1.474 1.081; O 2.348 -3.154 0.710; H 1.690 -3.233 1.440; H 3.098 -2.618 1.048; O 3.345 -0.425 -2.486; H 2.754 -1.179 -2.227; H 3.714 -0.102 -1.650; O 1.574 1.547 -3.181; H 1.412 1.488 -4.135; H 2.247 0.845 -2.988; O -1.839 -2.978 -1.520; H -1.531 -2.561 -2.369; H -1.166 -3.640 -1.297; O 0.897 -1.858 4.814; H 1.505 -1.231 4.357; H 1.330 -2.095 5.648; O 0.404 -3.534 2.655; H 0.346 -4.490 2.888; H 0.635 -3.063 3.488; O 4.679 -1.754 1.459; H 5.374 -2.007 0.833; H 4.623 -0.786 1.386; O 1.719 -2.517 -1.832; H 0.784 -2.274 -1.906; H 1.867 -2.728 -0.872; O -1.055 -1.463 -3.591; H -0.217 -1.686 -4.025; H -0.833 -0.731 -2.955; O -1.987 -2.246 2.320; H -1.951 -1.652 3.111; H -1.162 -2.790 2.399; O -1.598 -0.694 4.547; H -0.725 -1.092 4.776; H -2.174 -0.892 5.301; O 0.246 -6.229 3.271; H 0.619 -6.777 2.563; H -0.673 -6.532 3.352"}], "run_times": ["a search by a learned potential (OrbMol-v2, with a cheap continuum), with single points and forces by B3LYP-D4 in C-PCM water in PySCF, 2 runs (15 to 19 atoms): 173 to 212 s each on 16 vCPUs (AMD EPYC, Intel Xeon).", "relaxation of the likeliest forms by B3LYP-D4 in C-PCM water, in PySCF, 2 runs (15 to 16 atoms): 558 to 811 s each on 8 vCPUs (AMD EPYC).", "a search by a learned potential (OrbMol-v2, with a cheap continuum), with single points by B3LYP-D4 in C-PCM water in PySCF (3 atoms): 18 s on 8 vCPUs (AMD EPYC).", "relaxation of the likeliest forms by B3LYP-D4 in C-PCM water, in PySCF (3 atoms): 17 s on 4 vCPUs (AMD EPYC).", "vibrations by B3LYP-D4 in C-PCM water, in PySCF (3 atoms): 5 s on 4 vCPUs (AMD EPYC).", "def2-TZVPD single points in PySCF, in four functionals in SMD water, and in ωB97M-V also in C-PCM and a vacuum, 9 runs (3 to 16 atoms): 11 to 558 s each on 4 vCPUs (AMD EPYC, Intel Xeon).", "vibrations by B3LYP-D4 in C-PCM water, in PySCF, 4 runs (12 to 16 atoms): 154 to 347 s each on 16 vCPUs (AMD EPYC).", "a search of outer waters by a learned potential (OrbMol-v2, with a cheap continuum), 4 runs (48 to 52 atoms): 942 to 1,124 s each on 32 vCPUs (AMD EPYC).", "relaxation with outer waters by B3LYP-D4 in C-PCM water, in PySCF, 4 runs (48 to 52 atoms): 821 to 1,544 s each on 16 vCPUs (AMD EPYC, Intel Xeon).", "def2-TZVPD single points in PySCF, in three functionals in SMD water, 2 runs (48 to 49 atoms): 1,663 to 1,675 s each on 16 vCPUs (AMD EPYC, Intel Xeon).", "def2-TZVPD single points in PySCF, in three functionals in SMD water, 2 runs (51 to 52 atoms): 930 to 1,071 s each on 32 vCPUs (AMD EPYC, Intel Xeon).", "vibrations with outer waters by B3LYP-D4 in C-PCM water, in PySCF, 4 runs (48 to 49 atoms): 1,588 to 2,097 s each on 32 vCPUs (AMD EPYC, Intel Xeon)."]}